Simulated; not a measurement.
{"formula": "HfZrC2", "space_group": "R-3m", "property": "electron–phonon coupling and superconductivity", "method": {"name": "Harmonic phonons and their coupling to the electrons by linear response in PBEsol, with spin–orbit coupling, and then the isotropic Eliashberg equations, with an assumed μ* of 0.13, the conventional value (arXiv:cond-mat/9604124), which we take at the phonons' root mean square energy", "program": "dft", "known_error": "In our tests on 11 heavy superconductors it gave 0.4 to 3.4 times the measured transition temperatures, and typically 0.8 times."}, "notes": ["The mesh of phonons stands for a supercell 11 Å wide. The electrons' smearing of 0.4 eV, with which the phonons were calculated, can hide a weak charge-density wave. For the sums over the Fermi surface, the phonons and their coupling were interpolated onto a much denser mesh.", "A transition temperature of zero means that none was found down to 0.1 K.", "It's in PBEsol since we don't run r²SCAN's linear response with spin–orbit coupling."], "caution": "Some of these results are doubtful; see the notes after them.", "values": {"electron_phonon_coupling_lambda": 0.16, "lambda_by_the_element_that_moves": {"Hf": 0.03, "Zr": 0.03, "C": 0.1}, "three_lowest_branches_share_of_lambda_percent": 22, "most_strongly_coupled_share_of_the_zone_that_gives_half_of_lambda_percent": 18, "superconducting_temperature_K": 0.0, "superconducting_temperature_at_other_mu_star_K": {"0.10": 0, "0.16": 0}, "superconducting_temperature_anisotropic_K": 0.0, "sommerfeld_coefficient_with_phonon_enhancement_mJ_per_K2_per_mol_of_formula_units": 1.3, "states_of_both_spins_at_fermi_level_per_eV_per_atom": 0.12, "plasma_energy_eV": 3.2, "root_mean_square_fermi_speed_1e6_m_per_s": 0.63, "coupling_weighted_logarithmic_mean_phonon_energy_meV": 41, "coupling_weighted_root_mean_square_phonon_energy_meV": 52, "lambda_times_mean_square_phonon_energy_meV2": 440, "phonon_energy_below_which_half_of_lambda_lies_meV": 58, "highest_phonon_energy_meV": 84}, "structure": {"cell": {"a": 3.306, "c": 16.198}, "sites": [["Hf", "3a", 0, 0, 0], ["Zr", "3b", 0, 0, 0.5], ["C", "6c", 0, 0, 0.2513]], "relaxed_in": "r²SCAN", "starting_structure": "a calculated one from the Alexandria database"}, "ground_state": {"method": "r²SCAN", "program": "dft", "energy_above_hull_meV_per_atom": 2, "magnetic_order": "none"}, "notes_on_the_results": {"notes": ["The values aren't for the structure given, but for the one to which it relaxes again in PBEsol without spin–orbit coupling, where its volume is 2.4% smaller.", "With an eighth of the points on the mesh for the Fermi surface, λ comes out 3% higher. The full mesh's density of states is within 3% of the converged one. The phonons' own mesh wasn't refined. At q = (0, 0, 1.5) and q = (0.5, 0, 0.5) in the reciprocal axes of the cell that is given, where a distortion would double the primitive cell, the phonons are merely interpolated, so an instability there could be missed."]}, "run_times": {"this_property": ["PBEsol single point (4 atoms, 196 k-points): 3 s on 4 vCPUs (AMD EPYC).", "PBEsol relaxation, 2 runs (4 atoms): 13 s (864 k-points, 6 steps) and 21 s (4,000 k-points, 5 steps) on 4 vCPUs (Intel Xeon).", "PBEsol+SOC DFPT electron–phonon coupling with its ground state, Boltzmann resistivity and Eliashberg equations (4 atoms, 972 k-points, 36-point q-mesh, 18,432-point fine k- and q-mesh): 2.6 h on 60 vCPUs (Intel Xeon).", "Together these used 154 vCPU-hours."]}}